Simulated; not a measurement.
{"material": "amorphous Si₆₅La₁₈Ti₁₁Zr₆ oxide", "nominal_atomic_percent": {"La": 6.19, "O": 65.64, "Si": 22.34, "Ti": 3.78, "Zr": 2.06}, "how_its_cells_were_made": "The learned potential PET-MAD-S 1.6 cooled 6 melts of about 98 atoms (starting temperature 3800 to 4400 K) at 83 to 96 K/ps, with its pressure corrected to DFT's, to 45% of their starting temperature, and then to 300 K in a few ps. VASP, in r²SCAN+rVV10 without spin, then relaxed each glass's atoms and volume at 0 K. Springs kept the hot anions from pairing. So fast a quench leaves more disorder than a real glass has, and the composition may really crystallise or unmix.", "cell": "Number 5 of 6. One cell's values scatter about the glass's.", "atoms_in_the_cell": {"La": 6, "O": 65, "Si": 22, "Ti": 4, "Zr": 2}, "structure": {"method": "A learned potential's quench, last relaxed in r²SCAN+rVV10 by our DFT code.", "cubic_cell_side_angstrom": 11.146, "positions_angstrom": {"La": [[2.12, 5.86, 5.82], [8.74, 10.28, 7.59], [4.1, 9.29, 10.71], [6.36, 3.6, 2.2], [0.85, 3.99, 8.99], [10.13, 7.68, 4.84]], "O": [[4.73, 3.55, 0.68], [1.1, 3.67, 6.69], [8.52, 8.06, 6.75], [0.29, 5.65, 4.25], [8.38, 3.95, 0.51], [6.79, 1.38, 10.9], [4.16, 0.02, 5.53], [0.15, 1.22, 6.17], [1.65, 10.7, 4.72], [7.97, 10.26, 0.8], [0.68, 8.3, 3.54], [6.37, 9.46, 7.12], [2.41, 2.0, 5.06], [1.17, 6.72, 1.39], [5.75, 8.12, 2.88], [8.82, 1.44, 4.22], [9.6, 5.01, 9.51], [2.76, 8.72, 1.86], [6.94, 0.56, 8.55], [10.35, 4.28, 2.2], [7.08, 1.16, 2.2], [1.75, 10.19, 9.85], [2.26, 4.66, 0.12], [6.35, 7.0, 7.97], [4.0, 0.09, 8.79], [5.94, 8.08, 10.4], [2.61, 5.55, 8.25], [0.7, 1.45, 9.22], [10.36, 9.96, 5.8], [6.48, 7.43, 5.28], [0.21, 7.09, 6.75], [9.03, 4.63, 4.49], [8.12, 7.64, 3.11], [5.2, 2.29, 7.05], [0.23, 9.13, 1.09], [7.51, 3.27, 9.27], [10.68, 2.82, 11.02], [4.04, 4.51, 5.4], [9.32, 1.86, 1.82], [2.88, 2.62, 10.0], [6.47, 2.7, 4.57], [3.46, 0.59, 3.05], [2.28, 8.23, 8.38], [3.39, 7.35, 4.45], [2.91, 7.03, 10.55], [7.21, 0.53, 6.03], [10.74, 9.01, 8.62], [0.56, 6.43, 9.46], [0.11, 3.04, 4.31], [6.35, 5.56, 3.29], [7.66, 10.33, 3.41], [3.19, 0.38, 0.3], [8.43, 7.79, 9.35], [3.72, 6.16, 1.8], [5.58, 10.32, 1.18], [7.06, 5.68, 10.19], [1.4, 10.42, 7.28], [9.87, 10.73, 2.59], [8.5, 2.85, 6.35], [10.54, 0.11, 0.01], [9.35, 5.41, 6.98], [6.89, 4.86, 6.19], [1.11, 0.34, 1.96], [9.17, 1.28, 9.39], [2.46, 2.52, 1.51]], "Si": [[7.55, 1.67, 9.49], [2.1, 6.8, 9.1], [0.95, 2.5, 5.58], [1.16, 8.23, 2.05], [3.21, 3.31, 0.3], [6.93, 7.18, 9.51], [0.56, 10.8, 5.92], [7.71, 1.86, 5.3], [9.73, 3.23, 1.16], [6.72, 7.03, 3.74], [8.18, 4.53, 10.08], [2.58, 0.92, 1.73], [2.96, 0.52, 4.61], [8.63, 0.65, 2.83], [6.87, 7.95, 6.77], [8.45, 4.47, 6.06], [6.76, 0.23, 0.88], [10.99, 10.66, 1.44], [2.51, 6.13, 0.74], [1.14, 9.44, 8.53], [10.58, 1.36, 10.21], [10.54, 4.4, 3.83]], "Ti": [[2.59, 0.75, 9.66], [7.3, 9.19, 2.19], [3.92, 7.65, 2.89], [5.47, 3.7, 5.92]], "Zr": [[5.39, 0.3, 7.08], [10.0, 6.9, 8.29]]}}, "density": {"method": "The volume that VASP's r²SCAN+rVV10 gave after the learned potential's quench.", "known_error": "It was 4% from the measured density (root mean square) in 45 oxide glasses and dense films.", "g_per_cm3": 3.44}, "thermal_conductivity": {"method": "Calculated by the harmonic theory of Allen and Feldman, in r²SCAN+rVV10 without spin, by our plane-wave PAW DFT code. That relaxed the cell's atoms again at its volume, to 0.003 eV/Å, and found its force constants by perturbation theory, at 500 eV and Γ. They were interpolated to 4×4×4 wavevectors, with the long-ranged forces of the Born charges. A mode's diffusivity sums its couplings to the others by the heat flux, and we gave that sum's delta function a Gaussian's standard deviation of 1.4 meV, which is four spacings of the lower half of the modes. The modes have Bose–Einstein statistics, and the structure is frozen at every temperature. Anharmonicity, the long free paths of sound waves, any electrons' heat and a film's interfaces are left out.", "known_error": "It usually reads low, and it failed its check on films. For about 55 bulk oxide glasses at room temperature, it gave a median 0.8 of the measured value, and 0.65 to 1.1 for eight in ten. About a quarter of those were measured as diffusivities, which we multiplied by our own heat capacities. For 19 oxide and nitride films the median was 0.8 too, but that range was 0.5 to 1.6, and it predicted the changes between one laboratory's films no better than assuming none. In–Zn and In–Ga–Zn oxides read 0.45 to 0.75, and no oxide of Hf or Zr could be checked. Other temperatures are nearly unchecked, and the cold values can be much lower still, as Si₃N₄'s was at 100 K.", "at_300_k_w_per_m_k": 0.704, "along_x_y_and_z_at_300_k_w_per_m_k": [0.548, 0.85, 0.714], "by_temperature_w_per_m_k": {"100 K": 0.367, "150 K": 0.499, "200 K": 0.589, "250 K": 0.655, "300 K": 0.704, "400 K": 0.772, "500 K": 0.814, "600 K": 0.842}}, "dielectric_response": {"method": "Perturbation theory in r²SCAN+rVV10 by our DFT code, on a shifted 2×2×2 mesh, with the ions' part from the harmonic modes at Γ. One soft mode can dominate that part in a cell.", "known_error": "These weren't themselves checked against measurements. In 356 oxide cells both constants were a median 2% above those of a method in VASP, whose static constant erred by about 25% against measured oxides. That one was 1.6 to 1.8 times too high for five of nine films with much La or Zr, and only 0.4 to 0.6 of the four highest measured constants, those of Nb₂O₅, SrTa₂O₆, LaLuO₃ and a bismuth borate.", "electronic_dielectric_constant": 2.92, "static_dielectric_constant": 9.12, "mean_born_charges_e": {"La": 4.03, "O": -1.88, "Si": 3.31, "Ti": 3.77, "Zr": 4.98}}, "run_times": ["r²SCAN+rVV10 relaxation, perturbation theory with a field and Allen–Feldman sums in our DFT code (99 atoms): 474 s on 16 vCPUs (AMD EPYC)."]}